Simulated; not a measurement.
{"formula": "VO", "space_group": "P4/nmm", "property": "relaxed structure and ground state", "method": {"name": "PBE+D3", "program": "dft", "in_general": "The crystal is relaxed with density functional theory in a plane-wave PAW code, using PBE+D3, with spin. That is PBE, a GGA functional, with the D3(BJ) correction for dispersion forces. DFT starts from a learned potential's guess (PET-MAD or PET-OMat) where that lies near the starting structure, and from the starting structure too where the guess goes far. A few collinear magnetic orders are tried wherever a moment survives, and the relaxation keeps the starting symmetry unless such an order lowers it. All this is at 0 K, for perfectly ordered crystals, without zero-point energy, spin–orbit coupling or a Hubbard U.", "caveats": ["The ground state's runs didn't search the filling of the open d or f shell, so a state of lower energy, perhaps with a gap, may have been missed.", "Real VO has many of both its V and its O sites empty. This is the ideal structure, with none empty."]}, "structure": {"origin_choice": 2, "cell": {"a": 2.898, "c": 4.247}, "sites": [["V", "2c", 0.25, 0.25, 0.207], ["O", "2c", 0.25, 0.25, 0.7053]], "relaxed_in": "PBE+D3", "starting_structure": "a calculated one from the Materials Project", "before_relaxation": {"space_group": "Fm-3m", "cell": {"a": 4.419}, "sites": [["V", "4a", 0, 0, 0], ["O", "4b", 0.5, 0.5, 0.5]]}}, "values": {"volume_Å3_per_atom": 8.92, "density_g_per_cm3": 6.23, "formation_energy_eV_per_atom": -1.671, "band_gap_eV": 0.0, "magnetic_order": "antiferromagnetic", "net_spin_moment_μB_per_formula_unit": 0.0, "largest_atomic_spin_moment_μB": 1.11}, "notes_on_the_results": {"notes": ["Relaxed VO: space group P4/nmm, 4 atoms in the primitive cell, 8.92 Å³ per atom, 6.23 g/cm³", "The crystal began in space group Fm-3m with 2 atoms in the primitive cell, and lost some of that symmetry.", "Neighbours: V has 6 O (4 at 2.08, 1 at 2.12 and 1 at 2.13 Å) and 4 V at 2.70 Å [VO₆ octahedron, angles 80 to 100°]. O has 6 V (4 at 2.08, 1 at 2.12 and 1 at 2.13 Å).", "Formation energy: −1.671 eV per atom, from bcc V (space group Im-3m) and O₂ molecules.", "Magnetism: antiferromagnetic, with no net moment. Spins are opposed in all of the V–V pairs at 2.70 Å and in none at 2.90 Å. The spins form (001) layers 1.8 to 2.5 Å apart, two up and two down. In the usual cubic axes of the undistorted crystal, they are (100) layers. The pairs that O bridges at over 140° are V–O–V at 4.10 Å (159°), all parallel; and V–O–V at 4.25 Å (180°), all opposed. The moments within atomic spheres, whose radii are about 0.4 of each atom's shortest bond and so grow with it, are V ±1.11 μB.", "This is the lowest state found from 16 collinear starts. On the structure relaxed from parallel spins, rougher runs with fewer k-points give the states these energies in meV per V, by the share of V–V pairs that are opposed: 2/3 at 2.95 Å and 1/3 at 4.18 Å (1.7 μB on V), −302; 2/3 at 2.95 Å and none at 4.18 Å (1.6 μB on V), −293; 7/12 at 2.95 Å and half at 4.18 Å (1.7 μB on V), −215; this order (1/3 at 2.95 Å and 1/3 at 4.18 Å), −139; half at 2.95 Å and all at 4.18 Å (1.8 μB on V), −132; parallel, 0. With each relaxed and with the full k-points, this state lies 423 meV per V below parallel spins. The order that is lowest in the list was relaxed too, and ended clearly higher. The list leaves out further states, from −54 up.", "This order ends lower than in the list, after a relaxation that strains the crystal by up to 1.9% and shifts atoms by up to 0.19 Å.", "Band gap (PBE+D3): none, so it is a metal. The density of states at the Fermi level, averaged over about 0.1 eV, is 0.45 per eV per atom."]}, "run_times": {"this_calculation": ["The learned potential PET-OMat, first guess at the structure, which DFT may not use (2 atoms): 6 s on 4 vCPUs (AMD EPYC).", "PBE+D3 single point, 28 runs: from 1 s (2 atoms, 432 k-points, spin-polarised) to 13 s (8 atoms, 256 k-points, spin-polarised, light settings) on 4 vCPUs, summing to 1.8 min.", "PBE+D3 single point (8 atoms, 3,456 k-points, spin-polarised): 6 s on 16 vCPUs (AMD EPYC).", "PBE+D3 relaxation, 7 runs (spin-polarised): from 7 s (4 atoms, 500 k-points, 2 steps) to 2.1 min (8 atoms, 486 k-points, 11 steps) on 4 vCPUs, summing to 6.1 min.", "PBE+D3 relaxation, 3 runs (spin-polarised): from 14 s (4 atoms, 6,912 k-points, 2 steps) to 33 s (8 atoms, 600 k-points, 15 steps) on 16 vCPUs (AMD EPYC), summing to 72 s.", "PBE+D3 single point with band energies (8 atoms, 3,456 k-points, bands at 288 k-points, spin-polarised): 24 s on 16 vCPUs (AMD EPYC).", "s-dftd3, D3 dispersion energies at several volumes (8 atoms): 1 s on 4 vCPUs (AMD EPYC).", "Together these used 59 vCPU-minutes."]}}